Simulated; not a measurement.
{"formula": "BaLa2O4", "space_group": "Pnma", "property": "point defect", "of": {"defect": "Ba on La's site", "site": ["La", "4c", 0.0844, 0.25, 0.3886]}, "method": {"name": "HSE06 supercell at one k-point, with the atoms held where r²SCAN left them after a search in PBEsol, and corrected for its size", "program": "VASP 6.6.1, with our DFT code for the band gap and the permittivities, and pydefect 0.10.1 for the correction", "known_error": "This sort of defect wasn't checked systematically, but donors' levels deeper than 0.1 eV were 0.3 eV from measured ones on average, and anion vacancies' 0.5 eV; it binds localised holes less deeply than our study in r²SCAN, by up to 2 eV in the widest gaps."}, "notes": ["This Ba has no valence electron left to give once the defect's charge is −1, so at +1 the further holes are on the host's atoms, some of which may have formed a new bond. Only the nearest neighbours are listed, so longer bonds may be left out.", "The remaining notes are on the crystal's structure and ground state.", "The gap in r²SCAN is typically 20 to 30% too narrow, by our tests."], "caution": "Some of these results are doubtful; see the notes after them.", "structure": {"cell": {"a": 10.715, "b": 3.703, "c": 12.652}, "sites": [["Ba", "4c", 0.2508, 0.25, 0.1456], ["La", "4c", 0.0733, 0.25, 0.8851], ["La", "4c", 0.0844, 0.25, 0.3886], ["O", "4c", 0.0684, 0.25, 0.5778], ["O", "4c", 0.2852, 0.25, 0.8219], ["O", "4c", 0.3726, 0.25, 0.5164], ["O", "4c", 0.4915, 0.25, 0.2837]], "relaxed_in": "r²SCAN", "starting_structure": "a calculated one from the Materials Project"}, "values": {"host_band_gap_eV": 4.55, "stable_charges": [1, -1], "further_charges_may_be_stable": true, "transition_levels": [{"charges": "+1/-1", "above_valence_band_eV": 0.61, "below_conduction_band_eV": 3.94}]}, "ground_state": {"method": "r²SCAN", "program": "our DFT code", "energy_above_hull_meV_per_atom": 0, "magnetic_order": "none"}, "notes_on_the_results": {"notes": ["Charges from +3 to −1 were calculated, in a supercell of 84 atoms whose images lie 10.7 Å apart. There, at one mean-value k-point, away from Γ, VASP relaxed 18 defect structures with PBEsol, and then, with r²SCAN, the best at each charge that the defect held. A relaxation stops, often at its first step in the second functional, once it is predicted to gain under 4 meV more in the first or 8 meV in the second, and that gain is counted. One that runs out of steps may have up to 50 meV left. The size correction (after Kumagai and Oba) uses a static permittivity of 24 to 32 by axis. Of two sites it is on the one that is lowest at a charge of −1, by 0.28 eV in PBEsol. Its other charges were started only there, and on another site its levels may differ.", "VASP then ran HSE06 on three of the defect's structures and on the perfect cell, with the atoms held. Those are the states that were stable in r²SCAN or might become so, and the hybrid hasn't tested any other charge. The valence-band top is the perfect cell's highest level, moved by r²SCAN's step from its k-point to the true top, and the gap of 4.5 eV is HSE06's by our DFT code.", "As the Fermi level rises through the gap, the defect's charge goes from +1 to −1. (+1/−1) lies 0.61 eV above the valence-band top and 3.94 eV below the conduction-band bottom. It takes more than one electron at once, but there the charge 0 lies 0.00 eV higher, so near that a negative U isn't shown.", "Counting from the valence-band top, the study from r²SCAN's energies, in the same gap, has (+1/0) unsettled at 0.20 eV; (0/−1) at 0.82 eV. That study's energy at a charge of 0 isn't plain r²SCAN's, whose self-interaction tends to spread a carrier. The trapped hole's energy is taken from its orbital, as calculated in the same structure without that carrier.", "At a charge of −1, it has 6 O at 2.59 to 2.78 Å, where La had 6 O at 2.40 to 2.51 Å. At a charge of +1, it has 7 O at 2.54 to 3.09 Å, where La had 6 O at 2.40 to 2.51 Å, and lies 0.5 Å off the site, and one O atom has moved 1.0 Å off its site.", "At a charge of +1, HSE06 leaves a force of 1.0 eV/Å, net of any in the perfect cell, on an atom, so that state might gain up to some tenths of an eV by relaxing. With self-interaction taken out, the study in r²SCAN traps a hole 0.82 eV from the valence-band top, at a charge of 0. Methods can differ by half an eV or more on such a carrier, even on one structure.", "Much of the conduction-band bottom lies on La, whose 4f levels r²SCAN misplaces, so the defect's levels are less sure than usual.", "HSE06 often makes so wide a gap too narrow, by a few tenths of an eV or, in the widest, by over 2 eV, so levels may lie further from one edge or both than is given, and one just inside the true gap may be missed.", "The remaining notes are on the crystal's structure and ground state.", "Learned potentials relaxed some other structures of this formula and put them higher, and DFT didn't calculate them, so one may still be lower."]}, "run_times": {"this_property": ["Our DFT code, r²SCAN single point (28 atoms, 20 k-points): 31 s on 4 vCPUs (AMD EPYC).", "Our DFT code, HSE06 single point with band energies (28 atoms, 12 k-points, bands at 2 k-points): 4.3 min on 16 vCPUs (AMD EPYC).", "Our DFT code, r²SCAN single point with band energies (28 atoms, 48 k-points, bands at 4 k-points): 13 s on 16 vCPUs (AMD EPYC).", "Our DFT code, r²SCAN DFPT Γ-point phonons, permittivity and Born charges with their ground state (28 atoms, 20 k-points, further k-points of its own for the field's response): 88 s on 16 vCPUs (AMD EPYC).", "pydefect, finite-size charge corrections, 27 runs: 2 to 6 s each on 4 vCPUs, summing to 82 s.", "Its runs, timed or not, include those on the perfect crystal, and the semilocal search for the defect's structures."]}}